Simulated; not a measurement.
{"material": "amorphous Ba₀.₈Ti₀.₂O₁.₂ on 4H-SiC", "family": "amorphous insulators on GaN and silicon carbide", "design": {"channel": "4H-SiC", "host": "Ba", "guest": "Ti", "share": 0.2, "nitrogen": 0}, "what": "one periodic stack of amorphous Ba₀.₈Ti₀.₂O₁.₂ and 4H-SiC(0001), with two interfaces", "formula": "Ba32Ti8C120H24O60Si120", "method": "Quenched from the melt with the learned potential PET-MAD, and partly relaxed in r²SCAN with the channel's inner planes held. The barriers use this stack's line-up, HSE06 edges for the channel, and dielectric-dependent PBE0 edges for the vibrating glass. The channel is two mirrored halves, whose backs are capped with hydrogen and face each other across a gap.", "check_against_measurements": {"summary": "Barriers for holes were compared with 18 photoemission values from three groups, mostly of simple oxides on GaN. A change of insulator within one group's values was 0.63 eV off, against 1.03 eV for predicting no change, but among the metal oxides alone it was hardly better than predicting no change. Barriers for electrons failed the same check (1.6 eV off, no better than no change), and oxynitrides, the interface's own dipole and the other properties are unchecked.", "properties": {"barrier for holes": {"bar": "missed, with an error in a change of 0.63 eV, where 0.5 was allowed and predicting no change gives 1.03", "least_change_taken_as_resolved": "0.65 eV"}}, "failed": {"barrier for electrons": "an error in a change of 1.63 eV, against a bar of 0.50 and 1.60 for predicting no change"}}, "known_limit": "Against 12 measured cases on GaN and SiC, ten of this method's conduction edges were within about 0.8 eV, as often high as low. MgO's was about 3 eV too low, and that of an oxide of Al and Ti 1.5 eV too high. So a change in the barrier for electrons between insulators was no better than predicting none.", "caveats": ["By our own rule, a cell is partly crystallised if its cations' strongest Bragg peak is over half a perfect crystal's. Glassy ones have 0.15 to 0.4 of it, and some lie between.", "The hybrid's gaps of these glasses can miss those of real films by about 2 eV either way. Silica's is 9.9 eV against a measured 8.9 (Afanas'ev and Stesmans, 2000), and MgO's barriers on GaN are 2.3 eV for holes and 0.1 for electrons, against a measured 1.2 and 2.8 (Supardan and colleagues, 2019)."], "quench_ps": 13.8, "partly_crystallised": false, "strongest_bragg_peak_of_the_cations": 0.239, "barriers_ev": {"electrons": 0.635, "holes": 0.875}, "r2scan_gap_at_one_k_point_ev": 1.67, "largest_force_left_ev_angstrom": 0.123, "structure_from_learned_potential": {"lattice_angstrom": [[9.228, 5.328, 0.0], [-9.228, 5.328, 0.0], [0.0, 0.0, 50.489]], "sites_fractional": [["Si", 0.0038, 0.5057, 0.5454], ["Si", 0.1683, 0.8353, 0.5339], ["Si", 0.9985, 0.9999, 0.5438], ["Si", 0.1687, 0.3382, 0.5351], ["Si", 0.338, 0.6731, 0.5451], ["Si", 0.3328, 0.1745, 0.5437], ["Si", 0.5088, 0.5071, 0.5448], ["Si", 0.6661, 0.8354, 0.5424], ["Si", 0.4956, 0.0007, 0.5448], ["Si", 0.6668, 0.333, 0.5458], ["Si", 0.8348, 0.6673, 0.5434], ["Si", 0.8365, 0.1686, 0.5451], ["C", 0.1693, 0.6681, 0.5304], ["C", 0.333, 0.0064, 0.5302], ["C", 0.1648, 0.1681, 0.5299], ["C", 0.3385, 0.505, 0.5313], ["C", 0.4995, 0.8365, 0.5306], ["C", 0.5019, 0.3368, 0.5315], ["C", 0.6707, 0.6699, 0.5301], ["C", 0.835, 0.0025, 0.5307], ["C", 0.6672, 0.1668, 0.532], ["C", 0.8354, 0.5009, 0.5318], ["C", 0.9996, 0.8342, 0.5301], ["C", 0.0008, 0.3385, 0.5308], ["Si", 0.167, 0.6659, 0.4925], ["Si", 0.3349, 0.0023, 0.4923], ["Si", 0.1662, 0.1664, 0.4922], ["Si", 0.3358, 0.5018, 0.4928], ["Si", 0.5003, 0.8344, 0.4934], ["Si", 0.5011, 0.3344, 0.4938], ["Si", 0.6673, 0.6665, 0.4931], ["Si", 0.8331, 0.0006, 0.4934], ["Si", 0.6667, 0.1662, 0.4942], ["Si", 0.8329, 0.4995, 0.4939], ["Si", 0.9983, 0.833, 0.4921], ["Si", 0.9985, 0.3337, 0.4927], ["C", 0.1667, 0.5, 0.4805], ["C", 0.3333, 0.8333, 0.4805], ["C", 0.1667, 1.0, 0.4805], ["C", 0.3333, 0.3333, 0.4805], ["C", 0.5, 0.6667, 0.4805], ["C", 0.5, 0.1667, 0.4805], ["C", 0.6667, 0.5, 0.4805], ["C", 0.8333, 0.8333, 0.4805], ["C", 0.6667, 1.0, 0.4805], ["C", 0.8333, 0.3333, 0.4805], ["C", 0.0, 0.6667, 0.4805], ["C", 0.0, 0.1667, 0.4805], ["Si", 0.1667, 0.5, 0.443], ["Si", 0.3333, 0.8333, 0.443], ["Si", 0.1667, 1.0, 0.443], ["Si", 0.3333, 0.3333, 0.443], ["Si", 0.5, 0.6667, 0.443], ["Si", 0.5, 0.1667, 0.443], ["Si", 0.6667, 0.5, 0.443], ["Si", 0.8333, 0.8333, 0.443], ["Si", 0.6667, 1.0, 0.443], ["Si", 0.8333, 0.3333, 0.443], ["Si", 0.0, 0.6667, 0.443], ["Si", 0.0, 0.1667, 0.443], ["C", 0.1667, 0.6667, 0.4305], ["C", 0.3333, 0.0, 0.4305], ["C", 0.1667, 0.1667, 0.4305], ["C", 0.3333, 0.5, 0.4305], ["C", 0.5, 0.8333, 0.4305], ["C", 0.5, 0.3333, 0.4305], ["C", 0.6667, 0.6667, 0.4305], ["C", 0.8333, 0.0, 0.4305], ["C", 0.6667, 0.1667, 0.4305], ["C", 0.8333, 0.5, 0.4305], ["C", 0.0, 0.8333, 0.4305], ["C", 0.0, 0.3333, 0.4305], ["Si", 0.1667, 0.6667, 0.3932], ["Si", 0.3333, 0.0, 0.3932], ["Si", 0.1667, 0.1667, 0.3932], ["Si", 0.3333, 0.5, 0.3932], ["Si", 0.5, 0.8333, 0.3932], ["Si", 0.5, 0.3333, 0.3932], ["Si", 0.6667, 0.6667, 0.3932], ["Si", 0.8333, 0.0, 0.3932], ["Si", 0.6667, 0.1667, 0.3932], ["Si", 0.8333, 0.5, 0.3932], ["Si", 0.0, 0.8333, 0.3932], ["Si", 0.0, 0.3333, 0.3932], ["C", 1.0, 0.5, 0.3808], ["C", 0.1667, 0.8333, 0.3808], ["C", 0.0, 0.0, 0.3808], ["C", 0.1667, 0.3333, 0.3808], ["C", 0.3333, 0.6667, 0.3808], ["C", 0.3333, 0.1667, 0.3808], ["C", 0.5, 0.5, 0.3808], ["C", 0.6667, 0.8333, 0.3808], ["C", 0.5, 1.0, 0.3808], ["C", 0.6667, 0.3333, 0.3808], ["C", 0.8333, 0.6667, 0.3808], ["C", 0.8333, 0.1667, 0.3808], ["Si", 1.0, 0.5, 0.3433], ["Si", 0.1667, 0.8333, 0.3433], ["Si", 0.0, 0.0, 0.3433], ["Si", 0.1667, 0.3333, 0.3433], ["Si", 0.3333, 0.6667, 0.3433], ["Si", 0.3333, 0.1667, 0.3433], ["Si", 0.5, 0.5, 0.3433], ["Si", 0.6667, 0.8333, 0.3433], ["Si", 0.5, 1.0, 0.3433], ["Si", 0.6667, 0.3333, 0.3433], ["Si", 0.8333, 0.6667, 0.3433], ["Si", 0.8333, 0.1667, 0.3433], ["C", 0.1667, 0.6667, 0.3308], ["C", 0.3333, 0.0, 0.3308], ["C", 0.1667, 0.1667, 0.3308], ["C", 0.3333, 0.5, 0.3308], ["C", 0.5, 0.8333, 0.3308], ["C", 0.5, 0.3333, 0.3308], ["C", 0.6667, 0.6667, 0.3308], ["C", 0.8333, 0.0, 0.3308], ["C", 0.6667, 0.1667, 0.3308], ["C", 0.8333, 0.5, 0.3308], ["C", 0.0, 0.8333, 0.3308], ["C", 0.0, 0.3333, 0.3308], ["H", 0.1667, 0.6667, 0.3096], ["H", 0.3333, 0.0, 0.3096], ["H", 0.1667, 0.1667, 0.3096], ["H", 0.3333, 0.5, 0.3096], ["H", 0.5, 0.8333, 0.3096], ["H", 0.5, 0.3333, 0.3096], ["H", 0.6667, 0.6667, 0.3096], ["H", 0.8333, 0.0, 0.3096], ["H", 0.6667, 0.1667, 0.3096], ["H", 0.8333, 0.5, 0.3096], ["H", 0.0, 0.8333, 0.3096], ["H", 0.0, 0.3333, 0.3096], ["Si", 0.0004, 0.4993, 0.9976], ["Si", 0.1678, 0.8356, 0.9973], ["Si", 0.0004, 0.999, 0.9979], ["Si", 0.1707, 0.3349, 0.9993], ["Si", 0.3357, 0.6681, 0.9987], ["Si", 0.3306, 0.1692, 0.9991], ["Si", 0.5015, 0.5052, 0.9996], ["Si", 0.6681, 0.8368, 0.0096], ["Si", 0.4983, 0.0079, 0.9991], ["Si", 0.6675, 0.3366, 0.0076], ["Si", 0.8388, 0.6771, 0.9976], ["Si", 0.8326, 0.1681, 0.9988], ["C", 0.1672, 0.6674, 0.0111], ["C", 0.3324, 0.0033, 0.0119], ["C", 0.1646, 0.1661, 0.0121], ["C", 0.3361, 0.5026, 0.0125], ["C", 0.501, 0.8394, 0.0125], ["C", 0.4997, 0.3368, 0.0124], ["C", 0.6686, 0.6684, 0.0124], ["C", 0.8364, 0.0037, 0.0127], ["C", 0.6678, 0.1695, 0.0129], ["C", 0.8349, 0.5057, 0.0114], ["C", 0.0022, 0.8359, 0.0118], ["C", 0.0007, 0.3336, 0.0114], ["Si", 0.1665, 0.6664, 0.0488], ["Si", 0.3321, 0.0002, 0.0492], ["Si", 0.1659, 0.1656, 0.0494], ["Si", 0.333, 0.5002, 0.0496], ["Si", 0.4984, 0.8341, 0.0505], ["Si", 0.4985, 0.3333, 0.0505], ["Si", 0.6671, 0.666, 0.0506], ["Si", 0.8358, 0.002, 0.0506], ["Si", 0.6669, 0.1666, 0.0506], ["Si", 0.8353, 0.5023, 0.05], ["Si", 0.0013, 0.8342, 0.0491], ["Si", 0.0008, 0.3339, 0.0491], ["C", 0.1667, 0.5, 0.0622], ["C", 0.3333, 0.8333, 0.0622], ["C", 0.1667, 1.0, 0.0622], ["C", 0.3333, 0.3333, 0.0622], ["C", 0.5, 0.6667, 0.0622], ["C", 0.5, 0.1667, 0.0622], ["C", 0.6667, 0.5, 0.0622], ["C", 0.8333, 0.8333, 0.0622], ["C", 0.6667, 1.0, 0.0622], ["C", 0.8333, 0.3333, 0.0622], ["C", 0.0, 0.6667, 0.0622], ["C", 0.0, 0.1667, 0.0622], ["Si", 0.1667, 0.5, 0.0997], ["Si", 0.3333, 0.8333, 0.0997], ["Si", 0.1667, 1.0, 0.0997], ["Si", 0.3333, 0.3333, 0.0997], ["Si", 0.5, 0.6667, 0.0997], ["Si", 0.5, 0.1667, 0.0997], ["Si", 0.6667, 0.5, 0.0997], ["Si", 0.8333, 0.8333, 0.0997], ["Si", 0.6667, 1.0, 0.0997], ["Si", 0.8333, 0.3333, 0.0997], ["Si", 0.0, 0.6667, 0.0997], ["Si", 0.0, 0.1667, 0.0997], ["C", 0.1667, 0.6667, 0.1122], ["C", 0.3333, 0.0, 0.1122], ["C", 0.1667, 0.1667, 0.1122], ["C", 0.3333, 0.5, 0.1122], ["C", 0.5, 0.8333, 0.1122], ["C", 0.5, 0.3333, 0.1122], ["C", 0.6667, 0.6667, 0.1122], ["C", 0.8333, 0.0, 0.1122], ["C", 0.6667, 0.1667, 0.1122], ["C", 0.8333, 0.5, 0.1122], ["C", 0.0, 0.8333, 0.1122], ["C", 0.0, 0.3333, 0.1122], ["Si", 0.1667, 0.6667, 0.1496], ["Si", 0.3333, 0.0, 0.1496], ["Si", 0.1667, 0.1667, 0.1496], ["Si", 0.3333, 0.5, 0.1496], ["Si", 0.5, 0.8333, 0.1496], ["Si", 0.5, 0.3333, 0.1496], ["Si", 0.6667, 0.6667, 0.1496], ["Si", 0.8333, 0.0, 0.1496], ["Si", 0.6667, 0.1667, 0.1496], ["Si", 0.8333, 0.5, 0.1496], ["Si", 0.0, 0.8333, 0.1496], ["Si", 0.0, 0.3333, 0.1496], ["C", 1.0, 0.5, 0.162], ["C", 0.1667, 0.8333, 0.162], ["C", 0.0, 0.0, 0.162], ["C", 0.1667, 0.3333, 0.162], ["C", 0.3333, 0.6667, 0.162], ["C", 0.3333, 0.1667, 0.162], ["C", 0.5, 0.5, 0.162], ["C", 0.6667, 0.8333, 0.162], ["C", 0.5, 1.0, 0.162], ["C", 0.6667, 0.3333, 0.162], ["C", 0.8333, 0.6667, 0.162], ["C", 0.8333, 0.1667, 0.162], ["Si", 1.0, 0.5, 0.1995], ["Si", 0.1667, 0.8333, 0.1995], ["Si", 0.0, 0.0, 0.1995], ["Si", 0.1667, 0.3333, 0.1995], ["Si", 0.3333, 0.6667, 0.1995], ["Si", 0.3333, 0.1667, 0.1995], ["Si", 0.5, 0.5, 0.1995], ["Si", 0.6667, 0.8333, 0.1995], ["Si", 0.5, 1.0, 0.1995], ["Si", 0.6667, 0.3333, 0.1995], ["Si", 0.8333, 0.6667, 0.1995], ["Si", 0.8333, 0.1667, 0.1995], ["C", 0.1667, 0.6667, 0.212], ["C", 0.3333, 0.0, 0.212], ["C", 0.1667, 0.1667, 0.212], ["C", 0.3333, 0.5, 0.212], ["C", 0.5, 0.8333, 0.212], ["C", 0.5, 0.3333, 0.212], ["C", 0.6667, 0.6667, 0.212], ["C", 0.8333, 0.0, 0.212], ["C", 0.6667, 0.1667, 0.212], ["C", 0.8333, 0.5, 0.212], ["C", 0.0, 0.8333, 0.212], ["C", 0.0, 0.3333, 0.212], ["H", 0.1667, 0.6667, 0.2332], ["H", 0.3333, 0.0, 0.2332], ["H", 0.1667, 0.1667, 0.2332], ["H", 0.3333, 0.5, 0.2332], ["H", 0.5, 0.8333, 0.2332], ["H", 0.5, 0.3333, 0.2332], ["H", 0.6667, 0.6667, 0.2332], ["H", 0.8333, 0.0, 0.2332], ["H", 0.6667, 0.1667, 0.2332], ["H", 0.8333, 0.5, 0.2332], ["H", 0.0, 0.8333, 0.2332], ["H", 0.0, 0.3333, 0.2332], ["O", 0.4395, 0.9113, 0.713], ["O", 0.7577, 0.3368, 0.7072], ["Ba", 0.8453, 0.4761, 0.613], ["O", 0.4965, 0.7235, 0.8473], ["Ba", 0.5302, 0.6627, 0.8922], ["O", 0.6946, 0.0229, 0.8083], ["O", 0.8345, 0.687, 0.9661], ["O", 0.7863, 0.2517, 0.8579], ["O", 0.4639, 0.9932, 0.5759], ["O", 0.5288, 0.5302, 0.5765], ["O", 0.9837, 0.5553, 0.8539], ["O", 0.2293, 0.5308, 0.6912], ["O", 0.1836, 0.0849, 0.6335], ["O", 0.4698, 0.8488, 0.9067], ["Ba", 0.1809, 0.9164, 0.5987], ["O", 0.4718, 0.2856, 0.6917], ["O", 0.9539, 0.807, 0.7159], ["O", 0.7441, 0.5704, 0.6818], ["Ba", 0.4635, 0.317, 0.614], ["O", 0.8466, 0.6836, 0.5762], ["Ba", 0.7264, 0.0682, 0.7023], ["O", 0.3127, 0.1747, 0.5752], ["O", 0.0, 0.7398, 0.9164], ["Ba", 0.035, 0.3903, 0.7515], ["O", 0.0117, 0.9932, 0.5751], ["Ti", 0.7635, 0.6907, 0.7107], ["Ba", 0.2322, 0.3044, 0.6768], ["Ti", 0.9501, 0.3963, 0.8726], ["O", 0.4009, 0.6378, 0.7785], ["O", 0.4666, 0.3196, 0.921], ["Ba", 0.2382, 0.6242, 0.8296], ["Ba", 0.0432, 0.0658, 0.7378], ["O", 0.1064, 0.6385, 0.7459], ["O", 0.3624, 0.6823, 0.9676], ["Ti", 0.9637, 0.8699, 0.9325], ["Ti", 0.3712, 0.3691, 0.9448], ["Ba", 0.3468, 0.0277, 0.9316], ["O", 0.8068, 0.1064, 0.7531], ["O", 0.6641, 0.2771, 0.6506], ["O", 0.3327, 0.6708, 0.5762], ["Ba", 0.9956, 0.2179, 0.9327], ["Ba", 0.5379, 0.9786, 0.8578], ["O", 0.6697, 0.5703, 0.6219], ["Ba", 0.028, 0.8198, 0.8595], ["Ba", 0.2951, 0.0945, 0.809], ["O", 0.2901, 0.8916, 0.8384], ["Ba", 0.3371, 0.876, 0.7578], ["O", 0.4724, 0.4074, 0.7967], ["O", 0.3408, 0.1959, 0.9674], ["O", 0.1042, 0.372, 0.864], ["O", 0.8114, 0.1451, 0.9677], ["Ba", 0.5417, 0.6634, 0.6548], ["O", 0.0203, 0.5166, 0.5769], ["Ba", 0.9606, 0.8986, 0.6587], ["O", 0.1664, 0.3714, 0.7971], ["Ti", 0.6574, 0.3638, 0.681], ["O", 0.9387, 0.4072, 0.9081], ["Ba", 0.6489, 0.011, 0.6085], ["Ti", 0.7138, 0.1413, 0.7808], ["O", 0.2987, 0.4396, 0.92], ["O", 0.8409, 0.332, 0.789], ["O", 0.1573, 0.9639, 0.7694], ["Ti", 0.7063, 0.7033, 0.5962], ["O", 0.9822, 0.9907, 0.9661], ["Ti", 0.3395, 0.4433, 0.7808], ["O", 0.6755, 0.7887, 0.6998], ["Ba", 0.2479, 0.247, 0.8803], ["O", 0.6637, 0.829, 0.5744], ["O", 0.5051, 0.019, 0.9677], ["O", 0.1916, 0.3392, 0.9675], ["O", 0.5415, 0.133, 0.7751], ["O", 0.1021, 0.0397, 0.9152], ["Ba", 0.5317, 0.3225, 0.744], ["O", 0.6657, 0.3344, 0.5775], ["Ba", 0.2439, 0.6264, 0.6214], ["Ba", 0.6434, 0.7522, 0.8061], ["O", 0.1709, 0.8433, 0.9656], ["O", 0.1051, 0.7504, 0.648], ["O", 0.9856, 0.1076, 0.6918], ["O", 0.7954, 0.8352, 0.9179], ["Ba", 0.4178, 0.6582, 0.7235], ["O", 0.5125, 0.5072, 0.9672], ["O", 0.9821, 0.4881, 0.9661], ["O", 0.6873, 0.6038, 0.7418], ["O", 0.7615, 0.8429, 0.6221], ["Ba", 0.9444, 0.7098, 0.7692], ["O", 0.1176, 0.0826, 0.8432], ["O", 0.8407, 0.6942, 0.8185], ["O", 0.3044, 0.4315, 0.6323], ["Ba", 0.3615, 0.9659, 0.6692], ["Ba", 0.7784, 0.4845, 0.9337], ["Ba", 0.6151, 0.8759, 0.9479], ["O", 0.8605, 0.1785, 0.5765], ["Ba", 0.1036, 0.2264, 0.6014], ["O", 0.463, 0.846, 0.6432], ["Ba", 0.0431, 0.6057, 0.6935], ["Ba", 0.7384, 0.4329, 0.8244], ["O", 0.2956, 0.3634, 0.7474], ["Ba", 0.1807, 0.6352, 0.9311], ["Ba", 0.9666, 0.1821, 0.826]]}, "structure_after_r2scan": {"lattice_angstrom": [[9.228, 5.328, 0.0], [-9.228, 5.328, 0.0], [0.0, 0.0, 50.489]], "sites_fractional": [["Si", 0.0016, 0.5048, 0.5451], ["Si", 0.1671, 0.8334, 0.5336], ["Si", 0.9984, 0.9973, 0.5432], ["Si", 0.1674, 0.3365, 0.5357], ["Si", 0.3366, 0.6738, 0.5445], ["Si", 0.3312, 0.1711, 0.5437], ["Si", 0.5072, 0.5059, 0.5449], ["Si", 0.6651, 0.834, 0.5426], ["Si", 0.4968, 0.0005, 0.5444], ["Si", 0.666, 0.332, 0.5456], ["Si", 0.8331, 0.6658, 0.5433], ["Si", 0.8355, 0.1662, 0.5454], ["C", 0.1676, 0.6664, 0.5299], ["C", 0.3324, 0.0042, 0.5299], ["C", 0.1643, 0.1674, 0.5299], ["C", 0.3368, 0.5041, 0.5316], ["C", 0.5, 0.8363, 0.5303], ["C", 0.5003, 0.3352, 0.5316], ["C", 0.6693, 0.669, 0.5302], ["C", 0.8343, 0.0007, 0.5308], ["C", 0.6676, 0.1666, 0.5319], ["C", 0.8336, 0.4998, 0.5315], ["C", 0.9986, 0.8317, 0.5295], ["C", 0.9997, 0.3368, 0.5311], ["Si", 0.1666, 0.6657, 0.4924], ["Si", 0.3347, 0.0018, 0.4923], ["Si", 0.166, 0.1666, 0.4924], ["Si", 0.3353, 0.5013, 0.493], ["Si", 0.5005, 0.8344, 0.4935], ["Si", 0.5007, 0.3341, 0.494], ["Si", 0.667, 0.6661, 0.4933], ["Si", 0.8328, 0.0002, 0.4936], ["Si", 0.6669, 0.1659, 0.4943], ["Si", 0.8327, 0.4994, 0.494], ["Si", 0.9981, 0.8323, 0.492], ["Si", 0.9984, 0.3334, 0.4929], ["C", 0.1667, 0.5, 0.4805], ["C", 0.3333, 0.8333, 0.4805], ["C", 0.1667, 1.0, 0.4805], ["C", 0.3333, 0.3333, 0.4805], ["C", 0.5, 0.6667, 0.4805], ["C", 0.5, 0.1667, 0.4805], ["C", 0.6667, 0.5, 0.4805], ["C", 0.8333, 0.8333, 0.4805], ["C", 0.6667, 1.0, 0.4805], ["C", 0.8333, 0.3333, 0.4805], ["C", 0.0, 0.6667, 0.4805], ["C", 0.0, 0.1667, 0.4805], ["Si", 0.1667, 0.5, 0.443], ["Si", 0.3333, 0.8333, 0.443], ["Si", 0.1667, 1.0, 0.443], ["Si", 0.3333, 0.3333, 0.443], ["Si", 0.5, 0.6667, 0.443], ["Si", 0.5, 0.1667, 0.443], ["Si", 0.6667, 0.5, 0.443], ["Si", 0.8333, 0.8333, 0.443], ["Si", 0.6667, 1.0, 0.443], ["Si", 0.8333, 0.3333, 0.443], ["Si", 0.0, 0.6667, 0.443], ["Si", 0.0, 0.1667, 0.443], ["C", 0.1667, 0.6667, 0.4305], ["C", 0.3333, 0.0, 0.4305], ["C", 0.1667, 0.1667, 0.4305], ["C", 0.3333, 0.5, 0.4305], ["C", 0.5, 0.8333, 0.4305], ["C", 0.5, 0.3333, 0.4305], ["C", 0.6667, 0.6667, 0.4305], ["C", 0.8333, 0.0, 0.4305], ["C", 0.6667, 0.1667, 0.4305], ["C", 0.8333, 0.5, 0.4305], ["C", 0.0, 0.8333, 0.4305], ["C", 0.0, 0.3333, 0.4305], ["Si", 0.1667, 0.6667, 0.3932], ["Si", 0.3333, 0.0, 0.3932], ["Si", 0.1667, 0.1667, 0.3932], ["Si", 0.3333, 0.5, 0.3932], ["Si", 0.5, 0.8333, 0.3932], ["Si", 0.5, 0.3333, 0.3932], ["Si", 0.6667, 0.6667, 0.3932], ["Si", 0.8333, 0.0, 0.3932], ["Si", 0.6667, 0.1667, 0.3932], ["Si", 0.8333, 0.5, 0.3932], ["Si", 0.0, 0.8333, 0.3932], ["Si", 0.0, 0.3333, 0.3932], ["C", 1.0, 0.5, 0.3808], ["C", 0.1667, 0.8333, 0.3808], ["C", 0.0, 0.0, 0.3808], ["C", 0.1667, 0.3333, 0.3808], ["C", 0.3333, 0.6667, 0.3808], ["C", 0.3333, 0.1667, 0.3808], ["C", 0.5, 0.5, 0.3808], ["C", 0.6667, 0.8333, 0.3808], ["C", 0.5, 1.0, 0.3808], ["C", 0.6667, 0.3333, 0.3808], ["C", 0.8333, 0.6667, 0.3808], ["C", 0.8333, 0.1667, 0.3808], ["Si", 1.0, 0.5, 0.3433], ["Si", 0.1667, 0.8333, 0.3433], ["Si", 0.0, 0.0, 0.3433], ["Si", 0.1667, 0.3333, 0.3433], ["Si", 0.3333, 0.6667, 0.3433], ["Si", 0.3333, 0.1667, 0.3433], ["Si", 0.5, 0.5, 0.3433], ["Si", 0.6667, 0.8333, 0.3433], ["Si", 0.5, 1.0, 0.3433], ["Si", 0.6667, 0.3333, 0.3433], ["Si", 0.8333, 0.6667, 0.3433], ["Si", 0.8333, 0.1667, 0.3433], ["C", 0.1667, 0.6667, 0.3308], ["C", 0.3333, 0.0, 0.3308], ["C", 0.1667, 0.1667, 0.3308], ["C", 0.3333, 0.5, 0.3308], ["C", 0.5, 0.8333, 0.3308], ["C", 0.5, 0.3333, 0.3308], ["C", 0.6667, 0.6667, 0.3308], ["C", 0.8333, 0.0, 0.3308], ["C", 0.6667, 0.1667, 0.3308], ["C", 0.8333, 0.5, 0.3308], ["C", 0.0, 0.8333, 0.3308], ["C", 0.0, 0.3333, 0.3308], ["H", 0.1667, 0.6667, 0.3096], ["H", 0.3333, 0.0, 0.3096], ["H", 0.1667, 0.1667, 0.3096], ["H", 0.3333, 0.5, 0.3096], ["H", 0.5, 0.8333, 0.3096], ["H", 0.5, 0.3333, 0.3096], ["H", 0.6667, 0.6667, 0.3096], ["H", 0.8333, 0.0, 0.3096], ["H", 0.6667, 0.1667, 0.3096], ["H", 0.8333, 0.5, 0.3096], ["H", 0.0, 0.8333, 0.3096], ["H", 0.0, 0.3333, 0.3096], ["Si", 0.0011, 0.4972, 0.9981], ["Si", 0.1652, 0.8322, 0.9973], ["Si", 0.9979, 0.9949, 0.9982], ["Si", 0.1689, 0.3319, 0.9991], ["Si", 0.3342, 0.6659, 0.9987], ["Si", 0.3288, 0.165, 0.9993], ["Si", 0.4991, 0.502, 0.9993], ["Si", 0.6677, 0.8353, 0.0086], ["Si", 0.498, 0.0052, 0.9993], ["Si", 0.6664, 0.3339, 0.0076], ["Si", 0.8379, 0.6731, 0.9977], ["Si", 0.8324, 0.1667, 0.9987], ["C", 0.1669, 0.6661, 0.0112], ["C", 0.3312, 0.0001, 0.0118], ["C", 0.1634, 0.1634, 0.0121], ["C", 0.3344, 0.5002, 0.0123], ["C", 0.4999, 0.8365, 0.0125], ["C", 0.4983, 0.3343, 0.0123], ["C", 0.6675, 0.6664, 0.012], ["C", 0.8352, 0.0019, 0.0128], ["C", 0.667, 0.1674, 0.013], ["C", 0.8342, 0.5029, 0.0115], ["C", 0.0008, 0.8328, 0.012], ["C", 0.0004, 0.3316, 0.0116], ["Si", 0.1665, 0.6661, 0.0487], ["Si", 0.3317, 0.9994, 0.0491], ["Si", 0.1655, 0.1649, 0.0492], ["Si", 0.3327, 0.4997, 0.0494], ["Si", 0.4986, 0.8336, 0.0503], ["Si", 0.4983, 0.3328, 0.0504], ["Si", 0.6668, 0.666, 0.0503], ["Si", 0.8352, 0.0015, 0.0504], ["Si", 0.6668, 0.1664, 0.0505], ["Si", 0.8349, 0.5015, 0.0499], ["Si", 0.0009, 0.8335, 0.049], ["Si", 0.0007, 0.3332, 0.049], ["C", 0.1667, 0.5, 0.0622], ["C", 0.3333, 0.8333, 0.0622], ["C", 0.1667, 1.0, 0.0622], ["C", 0.3333, 0.3333, 0.0622], ["C", 0.5, 0.6667, 0.0622], ["C", 0.5, 0.1667, 0.0622], ["C", 0.6667, 0.5, 0.0622], ["C", 0.8333, 0.8333, 0.0622], ["C", 0.6667, 1.0, 0.0622], ["C", 0.8333, 0.3333, 0.0622], ["C", 0.0, 0.6667, 0.0622], ["C", 0.0, 0.1667, 0.0622], ["Si", 0.1667, 0.5, 0.0997], ["Si", 0.3333, 0.8333, 0.0997], ["Si", 0.1667, 1.0, 0.0997], ["Si", 0.3333, 0.3333, 0.0997], ["Si", 0.5, 0.6667, 0.0997], ["Si", 0.5, 0.1667, 0.0997], ["Si", 0.6667, 0.5, 0.0997], ["Si", 0.8333, 0.8333, 0.0997], ["Si", 0.6667, 1.0, 0.0997], ["Si", 0.8333, 0.3333, 0.0997], ["Si", 0.0, 0.6667, 0.0997], ["Si", 0.0, 0.1667, 0.0997], ["C", 0.1667, 0.6667, 0.1122], ["C", 0.3333, 0.0, 0.1122], ["C", 0.1667, 0.1667, 0.1122], ["C", 0.3333, 0.5, 0.1122], ["C", 0.5, 0.8333, 0.1122], ["C", 0.5, 0.3333, 0.1122], ["C", 0.6667, 0.6667, 0.1122], ["C", 0.8333, 0.0, 0.1122], ["C", 0.6667, 0.1667, 0.1122], ["C", 0.8333, 0.5, 0.1122], ["C", 0.0, 0.8333, 0.1122], ["C", 0.0, 0.3333, 0.1122], ["Si", 0.1667, 0.6667, 0.1496], ["Si", 0.3333, 0.0, 0.1496], ["Si", 0.1667, 0.1667, 0.1496], ["Si", 0.3333, 0.5, 0.1496], ["Si", 0.5, 0.8333, 0.1496], ["Si", 0.5, 0.3333, 0.1496], ["Si", 0.6667, 0.6667, 0.1496], ["Si", 0.8333, 0.0, 0.1496], ["Si", 0.6667, 0.1667, 0.1496], ["Si", 0.8333, 0.5, 0.1496], ["Si", 0.0, 0.8333, 0.1496], ["Si", 0.0, 0.3333, 0.1496], ["C", 1.0, 0.5, 0.162], ["C", 0.1667, 0.8333, 0.162], ["C", 0.0, 0.0, 0.162], ["C", 0.1667, 0.3333, 0.162], ["C", 0.3333, 0.6667, 0.162], ["C", 0.3333, 0.1667, 0.162], ["C", 0.5, 0.5, 0.162], ["C", 0.6667, 0.8333, 0.162], ["C", 0.5, 1.0, 0.162], ["C", 0.6667, 0.3333, 0.162], ["C", 0.8333, 0.6667, 0.162], ["C", 0.8333, 0.1667, 0.162], ["Si", 1.0, 0.5, 0.1995], ["Si", 0.1667, 0.8333, 0.1995], ["Si", 0.0, 0.0, 0.1995], ["Si", 0.1667, 0.3333, 0.1995], ["Si", 0.3333, 0.6667, 0.1995], ["Si", 0.3333, 0.1667, 0.1995], ["Si", 0.5, 0.5, 0.1995], ["Si", 0.6667, 0.8333, 0.1995], ["Si", 0.5, 1.0, 0.1995], ["Si", 0.6667, 0.3333, 0.1995], ["Si", 0.8333, 0.6667, 0.1995], ["Si", 0.8333, 0.1667, 0.1995], ["C", 0.1667, 0.6667, 0.212], ["C", 0.3333, 0.0, 0.212], ["C", 0.1667, 0.1667, 0.212], ["C", 0.3333, 0.5, 0.212], ["C", 0.5, 0.8333, 0.212], ["C", 0.5, 0.3333, 0.212], ["C", 0.6667, 0.6667, 0.212], ["C", 0.8333, 0.0, 0.212], ["C", 0.6667, 0.1667, 0.212], ["C", 0.8333, 0.5, 0.212], ["C", 0.0, 0.8333, 0.212], ["C", 0.0, 0.3333, 0.212], ["H", 0.1667, 0.6667, 0.2332], ["H", 0.3333, 0.0, 0.2332], ["H", 0.1667, 0.1667, 0.2332], ["H", 0.3333, 0.5, 0.2332], ["H", 0.5, 0.8333, 0.2332], ["H", 0.5, 0.3333, 0.2332], ["H", 0.6667, 0.6667, 0.2332], ["H", 0.8333, 0.0, 0.2332], ["H", 0.6667, 0.1667, 0.2332], ["H", 0.8333, 0.5, 0.2332], ["H", 0.0, 0.8333, 0.2332], ["H", 0.0, 0.3333, 0.2332], ["O", 0.4238, 0.8418, 0.7128], ["O", 0.7528, 0.2682, 0.7046], ["Ba", 0.8403, 0.4716, 0.614], ["O", 0.4759, 0.6445, 0.8501], ["Ba", 0.5322, 0.6209, 0.8961], ["O", 0.676, 0.9434, 0.8086], ["O", 0.8348, 0.6763, 0.966], ["O", 0.7487, 0.1845, 0.8593], ["O", 0.4672, 0.9962, 0.5755], ["O", 0.5255, 0.5283, 0.5767], ["O", 0.9617, 0.4832, 0.853], ["O", 0.2427, 0.4828, 0.6894], ["O", 0.1801, 0.0285, 0.636], ["O", 0.4584, 0.8109, 0.907], ["Ba", 0.1923, 0.8971, 0.5965], ["O", 0.4615, 0.2096, 0.6906], ["O", 0.9364, 0.7356, 0.7147], ["O", 0.7325, 0.5004, 0.6801], ["Ba", 0.4614, 0.3074, 0.6119], ["O", 0.8422, 0.6794, 0.5761], ["Ba", 0.7066, 0.9972, 0.7027], ["O", 0.3066, 0.1614, 0.5751], ["O", 0.9789, 0.7008, 0.9164], ["Ba", 0.0165, 0.3146, 0.7528], ["O", 0.0119, 0.9804, 0.5742], ["Ti", 0.7465, 0.6177, 0.7088], ["Ba", 0.2256, 0.2419, 0.6757], ["Ti", 0.9168, 0.3277, 0.8736], ["O", 0.3777, 0.5575, 0.78], ["O", 0.4709, 0.3121, 0.9216], ["Ba", 0.2155, 0.5435, 0.8304], ["Ba", 0.0247, 0.9946, 0.737], ["O", 0.0857, 0.5632, 0.7459], ["O", 0.3585, 0.6787, 0.9674], ["Ti", 0.9572, 0.8385, 0.934], ["Ti", 0.3667, 0.3525, 0.9453], ["Ba", 0.3438, 0.0093, 0.9322], ["O", 0.7863, 0.0319, 0.753], ["O", 0.6624, 0.2343, 0.6469], ["O", 0.3306, 0.6807, 0.5756], ["Ba", 0.9926, 0.1835, 0.9328], ["Ba", 0.5136, 0.9066, 0.857], ["O", 0.6671, 0.5742, 0.6229], ["Ba", 0.013, 0.751, 0.8584], ["Ba", 0.2788, 0.0239, 0.8088], ["O", 0.2644, 0.8086, 0.8364], ["Ba", 0.3177, 0.8029, 0.7579], ["O", 0.4553, 0.3305, 0.7965], ["O", 0.3371, 0.1854, 0.9674], ["O", 0.0633, 0.289, 0.8665], ["O", 0.8124, 0.1455, 0.9675], ["Ba", 0.4992, 0.6254, 0.6553], ["O", 0.0178, 0.5192, 0.5767], ["Ba", 0.9378, 0.8299, 0.6583], ["O", 0.1466, 0.2884, 0.7982], ["Ti", 0.6486, 0.2973, 0.6794], ["O", 0.9158, 0.3617, 0.9087], ["Ba", 0.6374, 0.0036, 0.6098], ["Ti", 0.6952, 0.0633, 0.7813], ["O", 0.2866, 0.4098, 0.9193], ["O", 0.8257, 0.2503, 0.7904], ["O", 0.1426, 0.8956, 0.7681], ["Ti", 0.7089, 0.7071, 0.5965], ["O", 0.9756, 0.9794, 0.9666], ["Ti", 0.3192, 0.364, 0.7814], ["O", 0.6611, 0.7194, 0.6981], ["Ba", 0.2361, 0.2012, 0.8805], ["O", 0.6601, 0.8263, 0.5746], ["O", 0.5067, 0.0151, 0.9679], ["O", 0.1876, 0.3326, 0.9674], ["O", 0.5251, 0.0599, 0.7754], ["O", 0.1032, 0.007, 0.9172], ["Ba", 0.5116, 0.2455, 0.7429], ["O", 0.6645, 0.3331, 0.5772], ["Ba", 0.2203, 0.5783, 0.6173], ["Ba", 0.6182, 0.6713, 0.8081], ["O", 0.1632, 0.8361, 0.9655], ["O", 0.076, 0.6801, 0.6469], ["O", 0.9765, 0.0481, 0.6914], ["O", 0.7953, 0.8222, 0.9194], ["Ba", 0.4111, 0.5896, 0.7255], ["O", 0.5072, 0.4997, 0.9668], ["O", 0.9861, 0.4859, 0.9667], ["O", 0.6647, 0.527, 0.7393], ["O", 0.7831, 0.8567, 0.6209], ["Ba", 0.9249, 0.6409, 0.768], ["O", 0.1133, 0.0212, 0.8449], ["O", 0.8241, 0.6239, 0.8173], ["O", 0.2778, 0.3795, 0.6309], ["Ba", 0.3288, 0.9078, 0.6697], ["Ba", 0.7733, 0.4505, 0.9369], ["Ba", 0.6116, 0.867, 0.9475], ["O", 0.8569, 0.1718, 0.5769], ["Ba", 0.052, 0.1536, 0.6085], ["O", 0.4396, 0.8108, 0.6404], ["Ba", 0.0357, 0.5361, 0.6932], ["Ba", 0.7176, 0.3585, 0.823], ["O", 0.278, 0.2904, 0.7475], ["Ba", 0.1756, 0.6035, 0.9301], ["Ba", 0.9441, 0.1056, 0.828]]}, "definitions": "The barrier for holes is the channel's valence edge less the insulator's, and that for electrons is the insulator's conduction edge less the channel's. By our own rule, the glass's valence edge passes over one filled level for every 20 anions, which in oxides usually puts it 0.2 to 0.7 eV under the highest, and with nitrogen can put it further. Its conduction edge passes over up to as many empty levels that are spread over fewer than ten atoms.", "run_times": ["r²SCAN and HSE06 on the channel's crystal (8 atoms): 8 s on 16 vCPUs (Intel Xeon).", "melt, quench and vibrations of the glass with PET-MAD, 6 runs (88 atoms): 567 to 1,671 s each on 4 vCPUs (AMD EPYC, Intel Xeon).", "r²SCAN relaxation of the glass in the DFT code, 6 runs (88 atoms): 471 to 1,022 s each on 16 vCPUs (Intel Xeon).", "levels of the glass in the DFT code, once with HSE06 and twice with dielectric-dependent PBE0, 6 runs (88 atoms): 453 to 738 s each on 16 vCPUs (Intel Xeon).", "melt and quench of the insulator on the channel with PET-MAD, 10 runs (268 atoms): 970 to 1,612 s each on 16 vCPUs (AMD EPYC).", "r²SCAN relaxation of the stack in the DFT code, 10 runs (364 atoms): 248 to 932 s each on 16 vCPUs (AMD EPYC, Intel Xeon)."]}